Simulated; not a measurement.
{"formula": "Hg2ZnTe3", "space_group": "Cc", "property": "piezoelectric response", "method": {"name": "r²SCAN+rVV10, from the Berry phases and stresses of strained cells, the Born charges and the vibrations at Γ, at 0 K, with the response to a field in r²SCAN", "program": "dft", "known_error": "In our tests of r²SCAN on three crystals like wurtzite, d₃₃ was 2 to 20% from the measured one, and a soft crystal's coefficients, or those whose electrons' and atoms' parts largely cancel, can be much further off."}, "notes": ["The coefficients are the independent ones of one domain, in Voigt's notation, with x along a and y in the plane of a and b. e is for a held strain, and d for a free crystal. Both change sign in the inverted crystal.", "The values leave out spin–orbit coupling.", "The remaining notes are on the crystal's structure and ground state.", "With spin–orbit coupling a gap in r²SCAN+rVV10 is usually too narrow, so it needn't be nearer the real one than the gap without."], "caution": "Some of these results are doubtful; see the notes after them.", "values": {"largest_longitudinal_e_C_per_m2": null, "largest_longitudinal_d_pC_per_N": null, "largest_shear_d_pC_per_N": null, "size_of_hydrostatic_d_pC_per_N": null, "largest_longitudinal_g_mV_m_per_N": null, "largest_thickness_coupling_k2_percent": null, "largest_shear_thickness_coupling_k2_percent": null, "largest_clamped_film_e31f_C_per_m2": null, "largest_harvesting_figure_GPa": null, "e_C_per_m2": null, "d_pC_per_N": null}, "structure": {"cell": {"a": 7.79, "b": 13.539, "c": 7.785, "beta": 109.25}, "sites": [["Hg", "4a", 0, 0.0847, 0], ["Hg", "4a", 0.0037, 0.2551, 0.4996], ["Zn", "4a", 0.0009, 0.42, 0.9984], ["Te", "4a", 0.1163, 0.4261, 0.3588], ["Te", "4a", 0.1212, 0.2603, 0.8824], ["Te", "4a", 0.1428, 0.0846, 0.3833]], "relaxed_in": "r²SCAN+rVV10", "starting_structure": "a calculated one from the Alexandria database"}, "ground_state": {"method": "r²SCAN+rVV10", "program": "dft", "energy_above_hull_meV_per_atom": 5, "magnetic_order": "none"}, "notes_on_the_results": {"notes": ["The numbers that follow are only as calculated, and are too unsure to count as results. In r²SCAN+rVV10 the least direct gap is only 0.21 eV, under our limit of 0.3 eV, below which the response to a field may not be converged.", "Piezoelectric stress coefficients, with x along a and y in the plane of a and b: e₁₁ = −0.05, e₁₂ = 0.04, e₁₃ = 0.00, e₁₅ = −0.03, e₂₄ = −0.06, e₂₆ = 0.05, e₃₁ = −0.04, e₃₂ = 0.01, e₃₃ = 0.05 and e₃₅ = −0.02 C/m².", "Elastic constants, with the atoms free and no field: C₁₁ = 72.5, C₁₂ = 35.4, C₁₃ = 30.3, C₂₂ = 73.6, C₂₃ = 30.5, C₃₃ = 77.3, C₄₄ = 14.3, C₅₅ = 14.2, C₆₆ = 18.9, C₁₅ = 6.5, C₂₅ = −6.4, C₃₅ = 0.2 and C₄₆ = −6.4 GPa.", "The longitudinal e is largest in size along (x, y, z) = (0.92, 0.00, 0.38), at −0.07 C/m². Of that, +1.00 comes from the electrons with the atoms held, and −1.07 from the atoms' shifts.", "A plate's most nearly longitudinal thickness vibration has a coupling k² of under 0.1%, however the plate is cut. A shear thickness vibration's k² is up to 0.2%, with the normal along b. Its motion is along (x, y, z) = (0.82, 0.00, −0.58), with an e of 0.08 C/m² in size and a stiffness at zero field of 23.4 GPa. The static permittivity along that normal is 18.5.", "In a film that its substrate holds in the plane, the transverse coefficient e₃₁,f, which is the charge on its faces for a stretch in the plane, is up to 0.09 C/m² in size, with the film's normal along (x, y, z) = (−0.43, 0.80, 0.42). With that normal, e₃₁,f is +0.09 C/m² for a stretch along (x, y, z) = (−0.35, −0.57, 0.74), against +0.04 for one across that. Of the +0.09, −0.85 comes from the electrons with the atoms held, and +0.94 from the atoms' shifts. The harvesting figure e₃₁,f²/ε is under 0.1 GPa.", "In size, the largest longitudinal d is 1.5 pC/N, along (x, y, z) = (−0.37, 0.83, 0.41). The largest voltage coefficient g of a plate with electrodes on its faces, which is d over the free crystal's permittivity, both along its normal, is 9.4 mV m/N, along (x, y, z) = (−0.37, 0.83, 0.41). The largest shear coefficient of any cut is 3.8 pC/N in size, with the field along b, and the shear in a plane that contains the field. The hydrostatic coefficient, which is the polarisation that an equal pressure on all sides gives, is 0.1 pC/N in size.", "No total e here reaches 0.1 C/m², and two programs' values can differ by 0.02 C/m², so e and the figures that follow from it are rough.", "A run warned that its k-mesh is coarse for the Berry phase, since the states at two neighbouring points overlap by only 0.69. So e and the figures that follow from it may be off, by an amount that we haven't tested.", "The remaining notes are on the crystal's structure and ground state.", "In r²SCAN+rVV10, a gap as narrow as this crystal's is often half the real one, or less."]}, "run_times": {"this_property": ["r²SCAN+rVV10 finite-difference Γ-point phonons with their ground state (12 atoms, 108 k-points): 6.4 min on 16 vCPUs (AMD EPYC).", "r²SCAN DFPT permittivity and Born charges with their ground state (12 atoms, 108 k-points, 240-point k-mesh for the density and further k-points of its own for the field's response): 4.3 min on 16 vCPUs (AMD EPYC).", "r²SCAN+rVV10 single point with Berry-phase polarisation, 9 runs (12 atoms, 6×6×6 k-mesh): 27 to 45 s each on 16 vCPUs (AMD EPYC), summing to 5.3 min.", "Together these used 4.3 vCPU-hours."]}}